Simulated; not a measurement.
{"formula": "PtCuAgIn", "space_group": "F-43m", "property": "relaxed structure and formation energy", "method": {"name": "r²SCAN", "program": "our DFT code", "known_error": "On alloys and other crystals with few anions or none in our tests, it missed measured formation enthalpies by 0.05 eV per atom and volumes by 1.5% on average. Its competing phases and elements may have used any of our builds. Put on one zero, their energies agreed within 0.13 meV per atom in nine of ten, but about one magnetic run in fifty ended in another state."}, "notes": ["A learned potential took the relaxation's first steps, and DFT finished it. No distortion of lower symmetry was looked for, except any that an order of spins or orbitals brings, so the crystal may be unstable against one.", "The values with spin–orbit coupling rest on a further run, with no atom moved. All the others leave it out. In our tests on six compounds, our DFT code and VASP differed by 0.01 eV per atom on average in the coupling's effect on the formation energy.", "The hull is built from a list of measured and predicted phases of these elements, in the same method. Most of those were relaxed by a learned potential and then loosely by DFT, which in a few left the potential's cell as it was.", "In our tests the cohesive energies of 22 transition metals missed by 0.4 eV per atom on average, and a compound carries its elements' errors in proportion.", "The states at the Fermi level are averaged over about 0.1 eV.", "The formation energy is relative to fcc Pt, fcc Cu, fcc Ag and tetragonal In.", "Our list of phases has no other structure of this formula, so none was compared."], "values": {"formation_energy_eV_per_atom": -0.198, "energy_above_hull_meV_per_atom": 116, "cohesive_energy_eV_per_atom": 3.91, "band_gap_eV": 0.0, "states_at_fermi_level_per_eV_per_atom": 0.31, "unenhanced_sommerfeld_coefficient_mJ_per_K2_per_mol_of_atoms": 0.72, "density_g_per_cm3": 12.41, "volume_Å3_per_atom": 16.1, "magnetic_order": "none", "formation_energy_with_spin_orbit_eV_per_atom": -0.179, "band_gap_with_spin_orbit_eV": 0.0, "states_at_fermi_level_with_spin_orbit_per_eV_per_atom": 0.32, "dimensions_of_bonding": 3, "is_polar": false, "nearest_neighbours_Å": {"Cu–Ag": 2.76, "Pt–Cu": 2.76, "Pt–In": 2.76}, "neighbours": {"Pt": "4 Cu at 2.76 Å, 4 In at 2.76 Å and 6 Ag at 3.18 Å", "Cu": "4 Pt at 2.76 Å, 4 Ag at 2.76 Å and 6 In at 3.18 Å", "Ag": "4 Cu at 2.76 Å, 4 In at 2.76 Å and 6 Pt at 3.18 Å", "In": "4 Pt at 2.76 Å, 4 Ag at 2.76 Å and 6 Cu at 3.18 Å"}, "lowest_mixture_of_other_formulas": [{"formula": "PtIn", "space_group": "P6_3/mmc", "share_of_atoms": 0.357, "formation_energy_eV_per_atom": -0.626, "structure_is_from": "OQMD"}, {"formula": "PtCu7", "space_group": "Fm-3m", "share_of_atoms": 0.286, "formation_energy_eV_per_atom": -0.088, "structure_is_from": "Alexandria"}, {"formula": "Ag", "share_of_atoms": 0.25}, {"formula": "PtIn2", "space_group": "Fm-3m", "share_of_atoms": 0.107, "formation_energy_eV_per_atom": -0.608, "structure_is_from": "the Materials Project"}], "energy_above_that_mixture_meV_per_atom": 116}, "structure": {"cell": {"a": 6.363}, "sites": [["Pt", "4a", 0, 0, 0], ["Cu", "4c", 0.25, 0.25, 0.25], ["Ag", "4b", 0.5, 0.5, 0.5], ["In", "4d", 0.75, 0.75, 0.75]], "relaxed_in": "r²SCAN", "before_relaxation": {"source": "a calculated one from the Alexandria database", "space_group": "F-43m", "cell": {"a": 6.438}, "sites": [["Pt", "4a", 0, 0, 0], ["Cu", "4c", 0.25, 0.25, 0.25], ["Ag", "4b", 0.5, 0.5, 0.5], ["In", "4d", 0.75, 0.75, 0.75]]}}, "notes_on_the_results": {"notes": ["No lower state came from starting with parallel spins."]}, "run_times": {"relaxation_and_ground_state": ["The learned potential PET-MAD, first guess at the structure, which DFT may not use (4 atoms): 13 s on 4 vCPUs (AMD EPYC).", "Our DFT code, r²SCAN single point, 4 runs (4 atoms): from 6 s (8×8×8 k-mesh, light settings) to 9 s (8×8×8 k-mesh, spin-polarised, light settings) on 4 vCPUs (Intel Xeon), summing to 31 s.", "Our DFT code, r²SCAN relaxation, 2 runs (4 atoms, 4 steps): 11 s (9×9×9 k-mesh) and 28 s (15×15×15 k-mesh) on 4 vCPUs (Intel Xeon).", "Our DFT code, r²SCAN single point with band energies (4 atoms, 9×9×9 k-mesh, bands at 132 k-points): 16 s on 4 vCPUs (Intel Xeon).", "Our DFT code, r²SCAN single point with density of states (4 atoms, 13×13×13 k-mesh): 17 s on 4 vCPUs (Intel Xeon).", "Our DFT code, r²SCAN+SOC single point with density of states (4 atoms, 13×13×13 k-mesh): 15 s on 16 vCPUs (AMD EPYC).", "Together these used 12 vCPU-minutes."]}}